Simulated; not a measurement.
{"formula": "Sr4OF6", "space_group": "P4_2/nmc", "property": "lattice thermal conductivity", "of": {"temperature_K": 300}, "method": {"name": "the phonons' Boltzmann equation with three-phonon, four-phonon and isotope scattering, and wave-like tunnelling between branches, on forces from r²SCAN", "program": "The DFT code, phono3py 4.13 and FourPhonon 1.3, with our own scripts for the force constants", "known_error": "In our test of r²SCAN near 300 K on 44 crystals that are bonded in three dimensions, it lay typically 13% above single crystals' measured values and 50% above polycrystals', and one in ten was off by a factor of 2."}, "notes": ["The crystal is taken as perfectly ordered, and any mixing of its elements on one kind of site, as in a solid solution, would usually lower the conductivity, and greatly if their masses differ widely.", "The conductivity is a mean over directions, for the perfect lattice as it is at 0 K, whether or not that survives to this temperature.", "The force constants were fitted to the forces in 62 randomly displaced supercells, with Born charges found by perturbation theory with r²SCAN.", "The strongest bonds set the cubic forces' share, which says little of a loosely held atom.", "The carriers' medians are weighted by the heat that each mode carries, and that of the free path needn't be the product of the other two. These medians follow whichever modes still carry the heat, so more scattering can raise them.", "Branches are counted from the lowest at each wavevector.", "The phonons' mesh has 225 wavevectors, and a listed mode's share of the heat is that of all its equivalent wavevectors together. The modes nearest Γ also stand for the longer waves that the mesh misses, so their shares, and those of the lowest frequencies, depend on the mesh.", "Tunnelling between branches is in the conductivity, and is left out of the shares of the heat and of the medians.", "An element's sites are numbered in the order in which the structure lists them.", "Wavevectors q are in the reciprocal axes of the conventional cell.", "The remaining notes are on the crystal's structure and ground state.", "The gap of a halide in r²SCAN is typically 25 to 35% too narrow, by our tests."], "values": {"conductivity_W_per_m_K": 5.1, "conductivity_by_axis_W_per_m_K": {"a": 5.3, "b": 5.3, "c": 4.9}, "isotopically_pure_conductivity_W_per_m_K": 5.2, "conductivity_in_100_nm_grains_W_per_m_K": 3.5, "conductivity_by_axis_within_one_100_nm_grain_W_per_m_K": {"a": 3.5, "b": 3.5, "c": 3.4}, "frequency_below_which_heat_is_carried_in_100_nm_grains_cm-1": {"50%": 67, "90%": 151}, "percent_of_heat_by_the_lowest_three_branches_in_100_nm_grains": 58, "lattice_thermal_diffusivity_mm2_per_s": 2.4, "isochoric_heat_capacity_MJ_per_m3_K": 2.13, "heat_carriers": {"median_free_path_nm": 35, "median_speed_km_per_s": 2.6, "median_lifetime_ps": 11, "percent_of_heat_capacity_that_carries_half_the_heat": 0.95}, "frequency_below_which_heat_is_carried_cm-1": {"50%": 53, "90%": 129}, "percent_of_heat_by_frequency_cm-1": {"0 to 40": 30, "40 to 60": 28, "60 to 80": 16, "80 to 100": 8, "100 to 120": 5, "120 to 140": 5, "140 to 160": 2, "160 to 180": 1, "over 180": 5}, "percent_of_heat_by_branch": {"1": 29, "2": 19, "3": 23, "4": 4, "5": 2, "6": 3, "7 to 66": 21}, "modes_that_carry_the_most_heat": [{"branch": 1, "at": "q = (1/5, 0, 0)", "equivalent_wavevectors": 4, "frequency_cm-1": 22, "speed_km_per_s": 2.6, "lifetime_ps": 120, "percent_of_heat": 6.9}, {"branch": 3, "at": "q = (1/5, 0, 0)", "equivalent_wavevectors": 4, "frequency_cm-1": 41, "speed_km_per_s": 5.0, "lifetime_ps": 25, "percent_of_heat": 5.1}, {"branch": 1, "at": "q = (1/5, 0, 1/9)", "equivalent_wavevectors": 8, "frequency_cm-1": 26, "speed_km_per_s": 2.5, "lifetime_ps": 55, "percent_of_heat": 4.3}, {"branch": 3, "at": "q = (0, 0, 1/9)", "equivalent_wavevectors": 2, "frequency_cm-1": 32, "speed_km_per_s": 5.0, "lifetime_ps": 59, "percent_of_heat": 4.2}, {"branch": 3, "at": "q = (1/5, 0, 1/9)", "equivalent_wavevectors": 8, "frequency_cm-1": 54, "speed_km_per_s": 5.1, "lifetime_ps": 11, "percent_of_heat": 3.8}, {"branch": 2, "at": "q = (1/5, 0, 1/9)", "equivalent_wavevectors": 8, "frequency_cm-1": 28, "speed_km_per_s": 2.6, "lifetime_ps": 43, "percent_of_heat": 3.6}, {"branch": 3, "at": "q = (1/5, 1/5, 0)", "equivalent_wavevectors": 4, "frequency_cm-1": 58, "speed_km_per_s": 4.9, "lifetime_ps": 20, "percent_of_heat": 3.1}, {"branch": 1, "at": "q = (1/5, 1/5, 1/9)", "equivalent_wavevectors": 8, "frequency_cm-1": 34, "speed_km_per_s": 2.6, "lifetime_ps": 31, "percent_of_heat": 2.4}], "heat_capacity_weighted_anharmonic_linewidth_percent_of_frequency": 2.5, "cubic_forces_at_classical_thermal_displacements_percent_of_harmonic": 21, "four_phonon_percent_of_heat_carrying_phonons_scattering": 6, "tunnelling_percent_of_conductivity": 8}, "structure": {"origin_choice": 2, "cell": {"a": 8.14, "c": 5.828}, "sites": [["Sr", "8g", 0.25, 0.0051, 0.046], ["O", "2a", 0.75, 0.25, 0.75], ["F", "4d", 0.25, 0.25, 0.2927], ["F", "8f", 0.5306, 0.4694, 0.25]], "relaxed_in": "r²SCAN", "starting_structure": "a calculated one from the Open Quantum Materials Database"}, "ground_state": {"method": "r²SCAN", "program": "dft", "energy_above_hull_meV_per_atom": 36, "magnetic_order": "none"}, "notes_on_the_results": {"notes": ["The conductivity would be 7% higher without four-phonon scattering, and unchanged in the relaxation-time approximation.", "Our own correction for the longest sound waves, which phono3py's mesh samples poorly, gives 15% of the conductivity.", "The grains' walls are taken to scatter every phonon. The conductivity in grains includes 0.42 W/(m K) of tunnelling, which was calculated again with the walls' scattering added to the modes' widths. The values by axis within one grain include tunnelling.", "Tunnelling isn't calculated again for the mean values without four-phonon scattering and with one isotope of each element, but is held at 0.42 W/(m K).", "By the fitted force constants, the lowest optical mode at Γ is 86 cm⁻¹, moving the atoms mostly perpendicular to c, with 92% of its kinetic energy on Sr; and the lowest mode of the waves that double the cell, at X, is 52 cm⁻¹, moving the atoms mostly perpendicular to c, with 78% of its kinetic energy on Sr and 19% on F (13% on F2). A mode can be low because its atoms are heavy, so these shares needn't show which atom is held most loosely.", "A separate calculation of its harmonic spectrum, by frozen waves, found no imaginary mode at its own wavevectors."]}, "run_times": {"this_property": ["Drawing of randomly displaced supercells: 2 s on 4 vCPUs (AMD EPYC).", "r²SCAN single point, 66 runs: from 7 s (66 atoms, 4 k-points) to 36 s (110 atoms, 2×2×2 k-mesh) on 16 vCPUs (AMD EPYC), summing to 17 min.", "r²SCAN DFPT permittivity and Born charges with their ground state (22 atoms, 24 k-points, further k-points of its own for the field's response): 12 s on 16 vCPUs (AMD EPYC).", "phono3py and FourPhonon, phonon Boltzmann transport with three-phonon scattering and randomly sampled four-phonon processes, after a fit of force constants to given forces (22 atoms, 225 three-phonon q-points): 3.0 min on 16 vCPUs (AMD EPYC).", "Together these used 5.4 vCPU-hours."]}}